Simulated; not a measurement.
{"reaction": "[Cu(H₂O)₆]²⁺ + NO₂⁻ ⇌ [Cu(NO₂)(H₂O)₅]⁺ + H₂O", "what": "Binding of NO₂⁻, to give Cu(II) with 1 × nitrite, at a net charge of +1", "ligand": {"name": "nitrite", "as_a_neutral_molecule": "HNO₂", "SMILES_without_its_movable_protons,_and_with_its_donors_numbered": "[O-:1][N:3]=[O:2]"}, "about": "An equilibrium in water at 25 °C and infinite dilution, of the sort that decides what wet etches, cleans and polishes dissolve and keep in solution. A complex here has one central atom, and is given in its lowest form found, with whatever number of bound waters that has. Ions and ligands are crossed to fill series, so many of these species would really precipitate, polymerise or react further, or form too slowly to be seen, and none of that is considered.", "series": ["Binding of NO₂⁻, to give M(II) with 1 × nitrite, at a net charge of +1", "Binding of L, with a charge of −1, to give Cu(II) with 1 × L, at a net charge of +1", "Binding of NO₂⁻, to give Cu(II) with n × nitrite, at a net charge of +2 − n"], "method": {"solvent": "There are two models of the water, both inside a continuum. The fuller one gives each solute 12 explicit outer waters, beyond any that are bound to its centre. The other has no outer waters. The continuum has no hydrogen bonds, and hydrates small or highly charged ions too weakly, so without outer waters a reaction that neutralises charge is often too favourable by many powers of ten.", "structures": "The learned potential OrbMol-v2, with a cheap continuum and corrections from DFT, searched the number of bound waters, the donors, the protons' places, the shape and the conformation. The lowest forms were then relaxed in B3LYP-D4 by PySCF, in C-PCM water with SMD's radii, with def2-SVP on H to F, def2-TZVP on heavier atoms (less the main groups' f functions), and diffuse functions on N, chalcogens and halogens. They were ranked by their free energy in ωB97M-V, the main method, less 8 kJ/mol for each bound water, which is our estimate of its gain from outer waters. The lowest was given outer waters, as were any close second and any likely form with one or two more bound waters, which may last only among outer ones. The lowest of those was then taken, by that method and the potential's vibrations, or by DFT's own where those were in doubt. It's used in every method. The model with no outer waters uses the form from which that cluster was begun, which needn't be its own lowest. Except under its clusters, a species is described below as it is with no outer waters.", "outer_waters": "The learned potential searched about 250 arrangements of the outer waters on that form, and B3LYP-D4 relaxed the whole of the likeliest cluster in which the solute keeps its protons and ligands. Its vibrations are from one-sided differences of DFT's forces, less the potential's estimate of their anharmonic error. A solute X has the chemical potential of X(H₂O)₁₂, less that of (H₂O)₁₂ at a twelfth of the liquid's concentration. One minimum so stands for the liquid's many arrangements. Bound waters may come off as it relaxes, which leaves more than 12 outer ones, and those further ones are subtracted at water's own chemical potential. The solute's conformation isn't searched again among the waters, so it may keep an inner hydrogen bond that they would really open. A free ligand, or an ion with only water's ligands, usually has the mean of two or three independent searches. Any CCSD(T) value with outer waters is ωB97M-V's, plus what CCSD(T) changes in the reaction without them, in which each proton is for this counted as H₃O⁺ less H₂O. There is none if a species has another form among the waters.", "free_energies": "All methods share the terms for nuclear motion: a rigid rotor with B3LYP-D4's unscaled harmonic vibrations, from differences of its forces, with Grimme's free-rotor entropy for modes under about 100 cm⁻¹. Small imaginary wavenumbers, which waters' nearly free turns often give, count as real. The terms include the spin's multiplicity and the symmetry number, which for a complex and its clusters is that of its donors on the nearest ideal polyhedron, halved if it's chiral and its ligand isn't. A linear complex has the whole molecule's, if that is larger. Other forms, conformers and orbital degeneracy aren't counted. Solutes are at 1 mol/L, and water is the pure liquid.", "energies": "Final energies are single points by PySCF, in the def2-TZVPD basis with density fitting, in SMD's continuum of water at 25 °C, with SMD18's radii for Br and I and at least 2 Å for each metal. Elements past Kr have def2's scalar-relativistic core potentials, and there is no other relativity, no spin–orbit coupling and no counterpoise correction. The second continuum is C-PCM, with 1.2 times the van der Waals radii (1.32 Å for H, and at least 2.4 Å for metals) and no surface tensions. The values in a vacuum are on the same structures. There most ions with two or more negative charges don't bind their last electrons, which only the basis holds in. Open shells are unrestricted. Several fillings of the centre's open shell were tried where its levels lie close.", "water": "With outer waters, a water molecule's chemical potential is the step from (H₂O)₁₂ to (H₂O)₁₃, by the means of about 16 searches of each. Without them, it's that of one molecule in the continuum, at 55.34 mol/L.", "properties": "Charges, spins and Wiberg's bond orders are of ωB97M-V's orbitals in SMD, in intrinsic atomic orbitals that are built on the free atoms' Hartree–Fock orbitals. The frontier levels are that calculation's too, where the lowest empty one is often a diffuse state, and the dipole is about the centre of mass.", "tests": "Of 464 species that were searched again with twice the starts, 13 came out over 14 kJ/mol lower with outer waters, which is 2.5 powers of ten in a constant, and 13 as much higher. The largest fall was 25 kJ/mol. Of 925 searches of outer waters on ions that had several, 1 ended over 25 kJ/mol above their middle one, or the lower of two. Such a stray is left out, but wouldn't be noticed in a complex with a ligand, which nearly always has only one. In 189 reactions with no outer waters, ωB97M-V/def2-QZVPPD was 2.9 kJ/mol from the main method on average (4.2% of their free energies' mean size). In 189 reactions with no outer waters, ωB97M-V by Psi4 was 0.9 kJ/mol from the main method on average (1.3% of their free energies' mean size).", "runs": "The runs below include those on rival forms, whose warnings needn't apply to the forms that are used."}, "results": [{"model": "with 12 outer waters", "equation": "[Cu(H₂O)₆]²⁺ + NO₂⁻ ⇌ [Cu(NO₂)(H₂O)₅]⁺ + H₂O", "known_error": "Against 553 binding constants that were measured, or follow from measured constants, ωB97M-V's values with 12 outer waters were 2.5 powers of ten off on average (50% of their mean size), with a mean error of +1.8. The other methods' average misses were: PBE0-D3(BJ) 3.3, r²SCAN-D4 2.9, CCSD(T) 2.5 (on 131). Between like-charged cases that differ only in the ion or the ligand, the 2741 changes were off by 67% of their measured mean size, and 92% of the 1754 of a power of ten or more had the right sign. Within one oxidation state, the 2708 changes were off by 67% of their measured mean size, and 92% of the 1736 of a power of ten or more had the right sign. The check of ωB97M-V, whose marks were 2 powers of ten, 50% and 85%, was missed. For the 172 with a ligand that we class, like this one, as binding by two donors, the mean error was +2.3, with a standard deviation of 1.8. For the 137 with this case's charges, the mean error was +1.3, with a standard deviation of 2.0. For the 59 with this ion, the mean error was +2.8, with a standard deviation of 2.0. For the 2 with this ligand, the mean error was +1.4.", "scatter": "Independent searches of one solute's outer waters scatter by about 6 kJ/mol, which here is a standard deviation of about 1.3 in the value.", "log₁₀ K of binding": {"ωB97M-V": 3.9, "PBE0-D3(BJ)": 6.2, "r²SCAN-D4": 7.3}, "agreement": "The 3 methods agree in sign, and span 3.4, or 87% of ωB97M-V's value. They share the structures and the model of the water, whose errors aren't in that spread."}, {"model": "with no outer waters", "equation": "[Cu(H₂O)₆]²⁺ + NO₂⁻ ⇌ [Cu(NO₂)(H₂O)₅]⁺ + H₂O", "known_error": "Against 553 binding constants that were measured, or follow from measured constants, ωB97M-V's values with no outer waters were 9.3 powers of ten off on average (185% of their mean size), with a mean error of +9.3. The other methods' average misses were: PBE0-D3(BJ) 10.0, r²SCAN-D4 10.1, LC-ωPBE-D3(BJ) 10.4, CCSD(T) 9.1 (on 188). Between like-charged cases that differ only in the ion or the ligand, the 2741 changes were off by 121% of their measured mean size, and 93% of the 1754 of a power of ten or more had the right sign. Within one oxidation state, the 2708 changes were off by 120% of their measured mean size, and 93% of the 1736 of a power of ten or more had the right sign. The check of ωB97M-V, whose marks were 2 powers of ten, 50% and 85%, was missed. For the 172 with a ligand that we class, like this one, as binding by two donors, the mean error was +9.8, with a standard deviation of 4.6. For the 137 with this case's charges, the mean error was +7.7, with a standard deviation of 4.2. For the 59 with this ion, the mean error was +9.6, with a standard deviation of 5.4. For the 2 with this ligand, the mean error was +3.7.", "log₁₀ K of binding": {"ωB97M-V": 5.6, "PBE0-D3(BJ)": 7.6, "r²SCAN-D4": 11.1, "LC-ωPBE-D3(BJ)": 6.9}, "agreement": "The 4 methods agree in sign, and span 5.5, or 98% of ωB97M-V's value. They share the structures and the model of the water, whose errors aren't in that spread.", "in_another_continuum": {"ωB97M-V in C-PCM": 9.3}}], "free_energy's_parts_kJ_per_mol": {"ωB97M-V energy in a vacuum": -877.3, "ωB97M-V SMD solvation": 828.4, "B3LYP-D4 nuclear motion, with spin and symmetry": 16.7, "total with no outer waters": -32.2, "ωB97M-V change to the model with outer waters": 9.7, "total with 12 outer waters": -22.5}, "species": [{"species": "[Cu(H₂O)₆]²⁺", "spin": "doublet", "spins_tried": ["doublet"], "ωB97M-V_⟨S²⟩": 0.751, "coordination_number": 6, "shape": "octahedral", "bonds_to_the_centre": [{"donor": "H₂O", "B3LYP-D4_lengths_Å": [2.022, 2.025, 2.027, 2.028, 2.302, 2.309], "ωB97M-V_bond_orders": [0.18, 0.18, 0.18, 0.18, 0.07, 0.07]}], "ωB97M-V_charges_e": {"Cu": 1.49, "H₂O, on average": 0.09}, "ωB97M-V_spin_on_the_centre": 0.81, "most_positive_proton": {"on": "O", "ωB97M-V_charge_e": 0.442, "B3LYP-D4_bond_length_Å": 0.973}, "ωB97M-V_levels_eV": {"highest filled": -11.1, "lowest empty": -1.126}, "ωB97M-V_dipole_D": 3.8, "ωB97M-V_SMD_solvation_energy_kJ_per_mol": -919.8, "B3LYP-D4_zero_point_energy_kJ_per_mol": 385.2, "B3LYP-D4_symmetric_stretch_of_the_bonds_to_the_centre_cm⁻¹": 373, "symmetry_number": 24, "searched": {"relaxations by the learned potential": 264, "constitutions ranked by DFT": 8, "forms that DFT began to relax": 6}, "other_forms": [{"form": "[Cu(H₂O)₅]²⁺", "spin": "doublet", "shape": "square pyramidal", "donors": {"H₂O": 5}, "free_energy_above_it_with_no_outer_waters_kJ_per_mol": {"ωB97M-V": 5.5, "PBE0-D3(BJ)": 2.9, "r²SCAN-D4": 5.8, "LC-ωPBE-D3(BJ)": -0.2}}, {"form": "[Cu(H₂O)₄]²⁺", "spin": "doublet", "shape": "square planar", "donors": {"H₂O": 4}, "free_energy_above_it_with_no_outer_waters_kJ_per_mol": {"ωB97M-V": 33.1, "PBE0-D3(BJ)": 29.0, "r²SCAN-D4": 35.6, "LC-ωPBE-D3(BJ)": 23.6}}], "its_clusters_with_outer_waters": [{"hydrogen_bonds_given_to_the_outer_waters": 12, "hydrogen_bonds_taken_from_them": 5, "ωB97M-V_charge_on_them_e": 0.58, "B3LYP-D4_bonds_to_the_centre_Å": {"H₂O": [2.018, 2.023, 2.03, 2.035, 2.403, 2.435]}, "ωB97M-V_chemical_potential_less_that_with_no_outer_waters_kJ_per_mol": -25.5}, {"hydrogen_bonds_given_to_the_outer_waters": 12, "hydrogen_bonds_taken_from_them": 4, "ωB97M-V_charge_on_them_e": 0.6, "B3LYP-D4_bonds_to_the_centre_Å": {"H₂O": [1.963, 1.994, 2.066, 2.082, 2.33, 2.508]}, "ωB97M-V_chemical_potential_less_that_with_no_outer_waters_kJ_per_mol": -27.8}, {"hydrogen_bonds_given_to_the_outer_waters": 12, "hydrogen_bonds_taken_from_them": 4, "ωB97M-V_charge_on_them_e": 0.62, "B3LYP-D4_bonds_to_the_centre_Å": {"H₂O": [2.004, 2.019, 2.022, 2.033, 2.425, 2.428]}, "ωB97M-V_chemical_potential_less_that_with_no_outer_waters_kJ_per_mol": -25.9}]}, {"species": "NO₂⁻", "spin": "singlet", "ωB97M-V_most_negative_donor's_charge_e": -0.6, "ωB97M-V_levels_eV": {"highest filled": -8.761, "lowest empty": 1.874}, "ωB97M-V_dipole_D": 0.68, "ωB97M-V_SMD_solvation_energy_kJ_per_mol": -277.5, "B3LYP-D4_zero_point_energy_kJ_per_mol": 20.8, "symmetry_number": 2, "searched": {"relaxations by the learned potential": 132, "constitutions ranked by DFT": 1, "forms that DFT began to relax": 2}, "its_clusters_with_outer_waters": [{"hydrogen_bonds_given_to_the_outer_waters": 0, "hydrogen_bonds_taken_from_them": 5, "ωB97M-V_charge_on_them_e": -0.32, "ωB97M-V_chemical_potential_less_that_with_no_outer_waters_kJ_per_mol": 7.4}, {"hydrogen_bonds_given_to_the_outer_waters": 0, "hydrogen_bonds_taken_from_them": 5, "ωB97M-V_charge_on_them_e": -0.29, "ωB97M-V_chemical_potential_less_that_with_no_outer_waters_kJ_per_mol": 0.9}, {"hydrogen_bonds_given_to_the_outer_waters": 0, "hydrogen_bonds_taken_from_them": 5, "ωB97M-V_charge_on_them_e": -0.32, "ωB97M-V_chemical_potential_less_that_with_no_outer_waters_kJ_per_mol": 3.1}]}, {"species": "[Cu(NO₂)(H₂O)₅]⁺", "spin": "doublet", "spins_tried": ["doublet"], "ωB97M-V_⟨S²⟩": 0.752, "coordination_number": 6, "shape": "octahedral", "opposite_each_other": ["H₂O and H₂O", "H₂O and H₂O", "H₂O and N of NO₂"], "bonds_to_the_centre": [{"donor": "N of NO₂", "B3LYP-D4_lengths_Å": [2.03], "ωB97M-V_bond_orders": [0.3]}, {"donor": "H₂O", "B3LYP-D4_lengths_Å": [2.036, 2.069, 2.069, 2.314, 2.323], "ωB97M-V_bond_orders": [0.15, 0.15, 0.15, 0.07, 0.07]}], "ωB97M-V_charges_e": {"Cu": 1.38, "NO₂": -0.7, "H₂O, on average": 0.06}, "ωB97M-V_spin_on_the_centre": 0.74, "most_positive_proton": {"on": "O", "ωB97M-V_charge_e": 0.44, "B3LYP-D4_bond_length_Å": 0.972}, "ωB97M-V_levels_eV": {"highest filled": -9.898, "lowest empty": -1.023}, "ωB97M-V_dipole_D": 9.24, "ωB97M-V_SMD_solvation_energy_kJ_per_mol": -338.1, "B3LYP-D4_zero_point_energy_kJ_per_mol": 349.9, "symmetry_number": 4, "searched": {"relaxations by the learned potential": 176, "constitutions ranked by DFT": 31, "forms that DFT began to relax": 9}, "other_forms": [{"form": "[Cu(NO₂)(H₂O)₄]⁺", "spin": "doublet", "shape": "square pyramidal", "donors": {"N of NO₂": 1, "H₂O": 4}, "free_energy_above_it_with_no_outer_waters_kJ_per_mol": {"ωB97M-V": 0.2, "PBE0-D3(BJ)": -3.5, "r²SCAN-D4": -1.3, "LC-ωPBE-D3(BJ)": -5.9}}, {"form": "[Cu(NO₂)(H₂O)₃]⁺", "spin": "doublet", "shape": "square planar", "donors": {"N of NO₂": 1, "H₂O": 3}, "free_energy_above_it_with_no_outer_waters_kJ_per_mol": {"ωB97M-V": 16.7, "PBE0-D3(BJ)": 9.8, "r²SCAN-D4": 15.0, "LC-ωPBE-D3(BJ)": 6.2}}], "B3LYP-D4_harmonic_wavenumbers_cm⁻¹": "31 51 70 71 74 79 102 107 129 134 140 145 154 155 207 222 255 259 278 302 327 339 358 363 413 427 444 504 560 572 640 677 700 836 1412 1453 1564 1573 1575 1577 1579 3641 3657 3738 3762 3764 3787 3793 3812 3839 3841", "B3LYP-D4_atoms_Å": "Cu 0.000 0.000 0.000; O 0.384 -0.266 2.806; N 0.335 -0.933 1.771; O 0.487 -2.156 1.799; O -0.313 0.891 -1.803; O -0.016 -1.851 -0.924; O 2.268 0.309 -0.394; O -0.075 1.806 1.007; O -2.296 -0.163 0.236; H 2.784 0.374 0.425; H -2.618 0.278 1.038; H 0.272 -2.490 -0.243; H 0.324 1.598 -1.999; H 0.618 2.427 0.726; H -1.190 1.306 -1.868; H 2.656 -0.443 -0.868; H 0.131 1.580 1.936; H 0.623 -1.929 -1.652; H -2.592 -1.083 0.325", "its_clusters_with_outer_waters": [{"hydrogen_bonds_given_to_the_outer_waters": 8, "hydrogen_bonds_taken_from_them": 5, "ωB97M-V_charge_on_them_e": 0.39, "B3LYP-D4_bonds_to_the_centre_Å": {"N of NO₂": [2.065], "H₂O": [2.006, 2.012, 2.022, 2.424, 2.513]}, "ωB97M-V_chemical_potential_less_that_with_no_outer_waters_kJ_per_mol": -21.9}], "the_first_cluster's_B3LYP-D4_atoms_Å": "Cu 0.000 0.000 0.000; O 0.977 -0.840 2.569; N 0.905 -1.236 1.384; O 1.359 -2.331 1.088; O -0.883 1.368 -1.199; O 0.348 -1.654 -1.860; O 1.778 0.770 -0.542; O -0.365 1.494 1.875; O -1.695 -1.042 0.257; H 2.317 1.230 0.169; H -2.136 -1.044 1.156; H 0.122 -2.525 -1.501; H -0.404 2.235 -1.217; H 0.137 2.340 1.791; H -1.805 1.593 -0.896; H 2.359 0.086 -0.950; H 0.140 0.922 2.484; H 1.322 -1.664 -1.973; H -2.409 -0.876 -0.407; O 0.979 3.820 1.403; H 0.809 4.629 1.908; H 0.657 3.990 0.482; O -2.953 -1.053 2.596; H -3.085 -0.082 2.667; H -2.302 -1.288 3.299; O -3.018 1.686 2.251; H -2.026 1.712 2.204; H -3.281 2.395 2.857; O 3.386 0.442 3.453; H 3.237 0.853 4.319; H 2.590 -0.100 3.294; O 0.014 3.924 -1.127; H -0.921 4.251 -1.209; H 0.508 4.319 -1.861; O -2.632 4.498 -1.178; H -3.002 3.602 -1.006; H -3.007 4.770 -2.029; O 3.102 -1.258 -1.829; H 3.631 -1.060 -2.617; H 3.640 -1.874 -1.305; O -3.411 1.930 -0.453; H -3.735 1.085 -0.832; H -3.396 1.823 0.528; O -3.581 -0.565 -1.662; H -4.230 -1.253 -1.874; H -2.942 -0.536 -2.420; O -1.486 -0.247 -3.401; H -1.269 0.529 -2.844; H -0.854 -0.910 -3.045; O -0.998 -1.829 4.407; H -0.211 -1.547 3.901; H -0.964 -1.313 5.228; O 3.158 2.122 1.261; H 2.477 2.808 1.440; H 3.240 1.596 2.091"}], "run_times": ["a search by a learned potential (OrbMol-v2, with a cheap continuum), with single points by B3LYP-D4 in C-PCM water in PySCF, 3 runs (3 to 19 atoms): 18 to 197 s each on 8 vCPUs (AMD EPYC).", "relaxation of the likeliest forms by B3LYP-D4 in C-PCM water, in PySCF, 2 runs (19 atoms): 597 to 985 s each on 8 vCPUs (AMD EPYC).", "a search by a learned potential (OrbMol-v2, with a cheap continuum), with single points and forces by B3LYP-D4 in C-PCM water in PySCF, 2 runs (19 atoms): 230 to 529 s each on 8 vCPUs (AMD EPYC).", "relaxation of the likeliest forms by B3LYP-D4 in C-PCM water, in PySCF, 2 runs (3 atoms): 17 to 52 s each on 4 vCPUs (AMD EPYC, Intel Xeon).", "vibrations by B3LYP-D4 in C-PCM water, in PySCF, 2 runs (3 atoms): 5 to 14 s each on 4 vCPUs (AMD EPYC, Intel Xeon).", "def2-TZVPD single points in PySCF, in four functionals in SMD water, and in ωB97M-V also in C-PCM and a vacuum, 10 runs (3 to 19 atoms): 11 to 895 s each on 4 vCPUs (AMD EPYC).", "vibrations by B3LYP-D4 in C-PCM water, in PySCF, 6 runs (13 to 19 atoms): 98 to 534 s each on 16 vCPUs (AMD EPYC, Intel Xeon).", "a search of outer waters by a learned potential (OrbMol-v2, with a cheap continuum), 7 runs (39 to 55 atoms): 355 to 1,164 s each on 32 vCPUs (AMD EPYC, Intel Xeon).", "relaxation with outer waters by B3LYP-D4 in C-PCM water, in PySCF, 7 runs (39 to 55 atoms): 247 to 1,480 s each on 16 vCPUs (AMD EPYC).", "vibrations with outer waters by B3LYP-D4 in C-PCM water, in PySCF, 15 runs (39 to 55 atoms): 815 to 2,362 s each on 32 vCPUs (AMD EPYC, Intel Xeon).", "def2-TZVPD single points in PySCF, in three functionals in SMD water, 3 runs (55 atoms): 1,244 to 1,498 s each on 16 vCPUs (AMD EPYC).", "def2-TZVPD single points in PySCF, in three functionals in SMD water, 3 runs (39 atoms): 822 to 1,044 s each on 8 vCPUs (AMD EPYC, Intel Xeon).", "def2-TZVPD single points in PySCF, in three functionals in SMD water (55 atoms): 1,116 s on 32 vCPUs (AMD EPYC)."]}